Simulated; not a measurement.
{"formula": "KAlSiS4", "space_group": "I-4", "property": "lattice thermal conductivity", "of": {"temperature_K": 600}, "method": {"name": "the phonons' Boltzmann equation with three-phonon, four-phonon and isotope scattering, and wave-like tunnelling between branches, on forces from r²SCAN+rVV10", "program": "The DFT code, phono3py 4.13 and FourPhonon 1.3, with our own scripts for the force constants", "known_error": "In our tests near 300 K, some in PBEsol, crystals that were too anharmonic for this method or had imaginary modes came out at 0.3 to 4 times the measured value."}, "notes": ["The crystal is taken as perfectly ordered, and any mixing of its elements on one kind of site, as in a solid solution, would usually lower the conductivity, and greatly if their masses differ widely.", "Wavevectors q are in the reciprocal axes of the conventional cell.", "The remaining notes are on the crystal's structure and ground state.", "The gap in r²SCAN+rVV10 is typically 20 to 30% too narrow, by our tests."], "caution": "Some of these results are doubtful; see the notes after them.", "structure": {"cell": {"a": 6.522, "c": 8.387}, "sites": [["K", "2a", 0, 0, 0], ["Al", "2b", 0, 0, 0.5], ["Si", "2c", 0, 0.5, 0.25], ["S", "8g", 0.1585, 0.2491, 0.3595]], "relaxed_in": "r²SCAN+rVV10", "starting_structure": "a calculated one from the Alexandria database"}, "values": {"conductivity_W_per_m_K": null}, "ground_state": {"method": "r²SCAN+rVV10", "program": "dft", "energy_above_hull_meV_per_atom": 108, "magnetic_order": "none"}, "notes_on_the_results": {"notes": ["The conductivity isn't settled, since at 600 K the calculated widths of its phonons are on average 10.6% of their frequencies, and we trust this perturbation theory only up to 8%. Without four-phonon scattering, whose calculated rates are unsure once they are so high, the mean width would be 6.6%. The fitted force constants give no imaginary phonon.", "The solution itself came to 0.87 W/(m K), as a mean over directions. That and the figures below may be far off, and count as no values. In our tests, crystals that were too anharmonic mostly came out at 0.4 to 0.9 times their measured conductivities, but CuI at 4 times. The force constants were fitted to the forces in 206 randomly displaced supercells, with Born charges found by perturbation theory with r²SCAN.", "By direction, the solution came to 1.03 W/(m K) in the plane of a and b, and 0.54 along c.", "The heat capacity is 1.56 MJ/(m³ K). In displacements as large as classical thermal motion's, the cubic forces are 25% of the harmonic ones. The strongest bonds set that figure, which says little of a loosely held atom. Over all the modes, most of which carry little heat, the phonons' widths are on average 10.6% of their frequencies, and would be 6.6% without four-phonon scattering. Four-phonon collisions make 35% of the scattering of those that carry the heat.", "Half of the heat is carried by phonons below 84 cm⁻¹, and nine tenths below 359, in a spectrum that reaches 572. Half is carried by free paths of over 0.93 nm, in modes that hold 7.6% of the heat capacity. Half is carried by phonons that are faster than 2.1 km/s, and half by those that live longer than 0.47 ps. These medians follow whichever modes still carry the heat, so more scattering can raise them.", "By frequency, in steps of 50 cm⁻¹ from zero, the shares of the heat are 35, 19, 9, 9, 9, 3, 6, 5 and 2%, with 3% above 450. By branch, counted from the lowest at each wavevector, the first 6 carry 13, 16, 21, 4, 4 and 3%, and the other 15 together 39%.", "These are the 8 modes with the largest shares of the heat on this mesh of 1,694 wavevectors, each with its number of equivalent wavevectors, its frequency, speed and lifetime, and their joint share: branch 3 at q = (1/11, 0, 0), ×4, 25 cm⁻¹, 5.3 km/s, 9.8 ps, 5.2%; branch 3 at q = (1/11, 0, 1/7), ×8, 30 cm⁻¹, 4.2 km/s, 3.5 ps, 2.3%; branch 3 at q = (0, 0, 1/7), ×2, 23 cm⁻¹, 4.0 km/s, 8.2 ps, 1.6%; branch 2 at q = (1/11, 1/11, 0), ×4, 21 cm⁻¹, 3.5 km/s, 4.7 ps, 1.0%; branch 3 at q = (1/11, 1/11, 0), ×4, 30 cm⁻¹, 4.4 km/s, 2.9 ps, 0.9%; branch 3 at q = (2/11, 0, 1/7), ×8, 50 cm⁻¹, 4.3 km/s, 1.8 ps, 0.9%; branch 3 at q = (1/11, 1/11, 1/7), ×8, 37 cm⁻¹, 3.6 km/s, 2.0 ps, 0.8%; branch 3 at q = (2/11, 0, 0), ×4, 49 cm⁻¹, 4.7 km/s, 2.7 ps, 0.8%. The modes nearest Γ also stand for the longer waves that the mesh misses, so their shares, and those of the lowest frequencies, depend on the mesh. The four-phonon rates are sampled at random, so the lifetime and share of a mode that is scattered mostly that way can be far off.", "It would be 38% higher without four-phonon scattering, the same with one isotope of each element, and 1% lower by relaxation times, which treat every collision as resisting the flow. Tunnelling between modes gives 43% of it, or 0.37 W/(m K), which is left out of the shares of the heat above. Our own correction for the longest sound waves, which phono3py's mesh samples poorly, gives 4% of the conductivity. In grains of 100 nm, whose walls scatter every phonon, it is 0.84 W/(m K), or 97% as much. That includes 0.37 W/(m K) of tunnelling, which was calculated again with the walls' scattering added to the modes' widths. Of the heat in those grains, tunnelling aside, half is carried below 93 cm⁻¹ and nine tenths below 362, and the lowest three branches carry 47%. With tunnelling, the conductivity within such a grain is 0.99 W/(m K) along a, 0.99 along b and 0.53 along c. Tunnelling isn't calculated again for the mean values without four-phonon scattering and with one isotope of each element, but is held at 0.37 W/(m K).", "By the fitted force constants, the lowest optical mode at Γ is 70 cm⁻¹, with 79% of its kinetic energy on S and 18% on K; and the lowest mode of the waves that double the cell, at the zone-boundary point q = (0, 0, 1), is 21 cm⁻¹, with 73% of its kinetic energy on S and 20% on K. Under 40 cm⁻¹ the fit can be off by tens of cm⁻¹, and can hide a weak instability. A mode can be low because its atoms are heavy, so these shares needn't show which atom is held most loosely.", "At 600 K its phonons are strongly damped. Heat then also shifts their frequencies, which is left out, and can change the value by a third or more.", "A separate calculation of its harmonic spectrum, by frozen waves, found no imaginary mode at its own wavevectors.", "The remaining notes are on the crystal's structure and ground state.", "The crystal lies 108 meV per atom above another structure of this formula, one from our own calculations in space group P4/nbm."]}, "run_times": {"this_property": ["Drawing of randomly displaced supercells: 1 s on 4 vCPUs (AMD EPYC).", "r²SCAN+rVV10 single point, 130 runs: from 4 s (21 atoms, 18 k-points) to 12 s (35 atoms, 12 k-points) on 16 vCPUs (AMD EPYC), summing to 15 min.", "r²SCAN+rVV10 single point, 80 runs: from 9 s (21 atoms, 12 k-points) to 19 s (28 atoms, 9 k-points) on 4 vCPUs, summing to 16 min.", "r²SCAN DFPT permittivity and Born charges with their ground state (7 atoms, 4×4×4 k-mesh, further k-points of its own for the field's response): 10 s on 4 vCPUs (AMD EPYC).", "phono3py and FourPhonon, phonon Boltzmann transport with three-phonon scattering and randomly sampled four-phonon processes, after a fit of force constants to given forces (7 atoms, 1,694 three-phonon q-points): 4.2 min on 16 vCPUs (AMD EPYC).", "Together these used 6.1 vCPU-hours."]}}